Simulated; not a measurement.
{"formula": "C14H12AgN3O5", "space_group": "P-1", "property": "refractive index and optical absorption", "method": {"name": "r²SCAN+rVV10 by independent particles, moved to HSE06's gap, without excitons, local fields, phonons or spin–orbit coupling", "program": "dft", "known_error": "In our tests on three crystals of molecules or rare-gas atoms the refractive index was 6 to 9% too high, partly because their relaxed cells are denser than the measured ones."}, "notes": ["Local fields, which are strong in a molecule or a molecular ion, would lower the index most along its bonds, and can halve the birefringence, though they hardly changed a carbonate's.", "The onsets rest on HSE06's gap, which is too narrow in such crystals, and leave out excitons, which lower a real edge and so take back much of that error, or reverse it. In our two tests, that gap lay 0.3 and 0.4 eV above the measured edge of absorption.", "Coordinates of k are in the reciprocal axes of the conventional cell.", "The remaining notes are on the crystal's structure and ground state.", "r²SCAN+rVV10 puts Cu's and Ag's filled d levels too high, so such a compound's gap is typically 0.6 to 1.1 eV too narrow, and can close."], "structure": {"cell": {"a": 6.566, "b": 10.096, "c": 10.567, "alpha": 104.3, "beta": 92.48, "gamma": 94.09}, "sites": [["Ag", "2i", 0.2062, 0.3174, 0.1404], ["C", "2i", 0.1177, 0.675, 0.5061], ["C", "2i", 0.1793, 0.6409, 0.282], ["C", "2i", 0.1974, 0.7839, 0.2954], ["C", "2i", 0.2312, 0.8304, 0.1862], ["C", "2i", 0.2386, 0.5963, 0.0629], ["C", "2i", 0.2534, 0.7373, 0.0654], ["C", "2i", 0.2655, 0.4972, 0.9423], ["C", "2i", 0.252, 0.0336, 0.7224], ["C", "2i", 0.2936, 0.7808, 0.9502], ["C", "2i", 0.2724, 0.2709, 0.8303], ["C", "2i", 0.3078, 0.544, 0.83], ["C", "2i", 0.3221, 0.6871, 0.8364], ["C", "2i", 0.3163, 0.3071, 0.7129], ["C", "2i", 0.3347, 0.4436, 0.7143], ["O", "2i", 0.1408, 0.5838, 0.3811], ["O", "2i", 0.1764, 0.1578, 0.2482], ["O", "2i", 0.2824, 0.0999, 0.4226], ["O", "2i", 0.2504, 0.1409, 0.8402], ["O", "2i", 0.3785, 0.3019, 0.3971], ["N", "2i", 0.1994, 0.5511, 0.1699], ["N", "2i", 0.2495, 0.3628, 0.9409], ["N", "2i", 0.2818, 0.1877, 0.3581], ["H", "2i", -0.0004, 0.7438, 0.4985], ["H", "2i", 0.071, 0.6103, 0.5699], ["H", "2i", 0.1858, 0.8565, 0.3883], ["H", "2i", 0.1334, 0.0437, 0.6505], ["H", "2i", 0.2391, 0.9396, 0.1928], ["H", "2i", 0.2637, 0.7335, 0.5433], ["H", "2i", 0.216, 0.9391, 0.7515], ["H", "2i", 0.3041, 0.89, 0.9561], ["H", "2i", 0.3565, 0.7185, 0.7483], ["H", "2i", 0.3367, 0.2299, 0.6241], ["H", "2i", 0.3719, 0.4743, 0.626], ["H", "2i", 0.4015, 0.034, 0.6808]], "relaxed_in": "r²SCAN+rVV10", "starting_structure": "a measured one from the Crystallography Open Database"}, "values": {"refractive_index_at_long_wavelengths": 1.86, "electronic_permittivity": 3.46, "refractive_index_at_589_nm": 1.94, "refractive_index_at_589_nm_by_polarisation": {"nearly perpendicular to the bc plane": 1.6, "at 27° from b": 2.03, "at 41° from c": 2.14}, "birefringence_at_long_wavelengths": 0.451, "birefringence_at_589_nm": 0.543, "abbe_number": 14, "onset_of_direct_absorption_at_1_per_μm_eV": 3.42, "onset_above_band_gap_eV": 0.07, "onset_of_direct_absorption_at_10_per_μm_eV": 4.1, "direct_absorption_at_589_nm_per_μm": 0, "efficiency_of_an_ideal_solar_cell_0.5_μm_thick_by_direct_absorption_percent": 1.3}, "ground_state": {"method": "r²SCAN+rVV10", "program": "dft", "energy_above_hull_meV_per_atom": 353, "magnetic_order": "none"}, "notes_on_the_results": {"notes": ["Every transition is moved up by 0.90 eV, which makes the least direct gap 3.38 eV, as in HSE06. The band gap in HSE06 is 3.35 eV, and without phonons nothing is absorbed between the two.", "The transition across r²SCAN+rVV10's least direct gap, at the zone-boundary point k = (0, 0.5, −0.5), is forbidden or nearly so: its Kane energy 2|p|²/m is under 0.01 eV. The first transition at that point whose mean Kane energy is 1 eV or more lies 0.94 eV higher.", "Some polarisation reaches 1 per μm at 3.38 eV, and at 3.86 eV all of them do, a spread of 0.48 eV. The first polarisation lies at 31° from b and the last at 18° from a, 69° apart. In between, the strongest absorption falls back to 0.89 per μm, at 3.56 eV.", "Up to 10 eV, the mean ε₂, smoothed by 0.1 eV, has peaks of 9.0 at 4.4 eV, 2.5 at 5.2 eV and 2.7 at 6.5 eV.", "The remaining notes are on the crystal's structure and ground state.", "Its volume ends 7% smaller than in the measured structure from which it began. The calculation leaves out thermal and zero-point expansion."]}, "run_times": {"this_property": ["HSE06 single point with band energies (70 atoms, 18 k-points, bands at 6 k-points): 48 s on 32 vCPUs (Intel Xeon).", "r²SCAN+rVV10 single point with independent-particle optics (70 atoms, 30 k-points, 298 bands, k·p interpolation between the k-points): 2.0 min on 16 vCPUs (Intel Xeon).", "r²SCAN+rVV10 single point with independent-particle optics (70 atoms, 30 k-points, 1 k-point for the optics, 90 empty bands): 30 s on 16 vCPUs (AMD EPYC).", "Together these used 66 vCPU-minutes."]}}